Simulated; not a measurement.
{"formula": "TlNb2PS10", "space_group": "Pc", "property": "band gap", "method": {"name": "HSE06, without phonons or spin–orbit coupling, but for the values that name the coupling", "program": "dft", "known_error": "In our tests on 150 semiconductors to which it gave 1 to 4 eV, HSE06 missed the measured gap by 0.3 eV on average, and was up to about 1 eV too narrow in ionic ones."}, "notes": ["HSE06's band edges were sought on its k-mesh, at points where the ground state's bands lie at or near their edges, and where its own levels pointed to a narrower gap. So a place that symmetry doesn't fix is usually taken from those bands, and is only rough.", "The change that spin–orbit coupling makes to the gap is from HSE06 made self-consistent with it.", "In our tests on 16 gaps under 4 eV, HSE06 with the coupling was 0.2 eV narrower than measured on average, and it can be 1 eV narrower in an ionic crystal.", "Coordinates of k are in the reciprocal axes of the conventional cell."], "caution": "The crystal's structure or ground state is in some doubt; see the notes after the results.", "values": {"band_gap_eV": 2.14, "gap_type": "indirect", "valence_top_at": "near k = (0.43, 0.06, −0.49)", "conduction_bottom_at": "near k = (0.3, 0.5, −0.13)", "least_direct_gap_eV": 2.17, "least_direct_gap_at": "near k = (0.42, 0.5, −0.34)", "band_gap_with_spin_orbit_eV": 2.06, "least_direct_gap_with_spin_orbit_eV": 2.1}, "structure": {"cell": {"a": 6.944, "b": 7.347, "c": 13.055, "beta": 106.53}, "sites": [["Tl", "2a", 0, 0.0095, 0], ["Nb", "2a", 0.4167, 0.4352, 0.2424], ["Nb", "2a", 0.4248, 0.4442, 0.9528], ["P", "2a", 0.5773, 0.094, 0.122], ["S", "2a", 0.1552, 0.3632, 0.3316], ["S", "2a", 0.1549, 0.3722, 0.7881], ["S", "2a", 0.1594, 0.45, 0.0582], ["S", "2a", 0.3532, 0.3329, 0.5889], ["S", "2a", 0.373, 0.0908, 0.2097], ["S", "2a", 0.4356, 0.0876, 0.9605], ["S", "2a", 0.6792, 0.3493, 0.4142], ["S", "2a", 0.685, 0.3602, 0.1388], ["S", "2a", 0.6968, 0.3896, 0.8635], ["S", "2a", 0.7867, 0.0939, 0.672]], "relaxed_in": "r²SCAN+rVV10", "starting_structure": "a calculated one from the Materials Project"}, "ground_state": {"method": "r²SCAN+rVV10", "program": "dft", "energy_above_hull_meV_per_atom": 0, "band_gap_eV": 1.44, "band_gap_with_spin_orbit_eV": 1.39, "magnetic_order": "none"}, "notes_on_the_results": {"notes": ["The remaining notes are on the crystal's structure and ground state.", "The crystal's strongest bonds, judged by their lengths, formed layers before its relaxation, and now form a three-dimensional network."]}, "run_times": {"this_property": ["HSE06 single point with band energies (28 atoms, 24 k-points, bands at 8 k-points): 91 s on 32 vCPUs (AMD EPYC).", "HSE06 single point with band energies (28 atoms, 9 k-points, bands at 4 k-points): 67 s on 16 vCPUs (AMD EPYC).", "HSE06+SOC single point with band energies (28 atoms, 9 k-points, bands at 4 k-points): 7.4 min on 32 vCPUs (AMD EPYC).", "Together these used 5.0 vCPU-hours."]}}